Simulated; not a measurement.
{"formula": "Rb2MgH4", "space_group": "Pnma", "property": "lattice thermal conductivity", "of": {"temperature_K": 600}, "method": {"name": "the phonons' Boltzmann equation with three-phonon, four-phonon and isotope scattering, and wave-like tunnelling between branches, on forces from r²SCAN", "program": "The DFT code, phono3py 4.13 and FourPhonon 1.3, with our own scripts for the force constants", "known_error": "In our tests near 300 K, some in PBEsol, crystals that were too anharmonic for this method or had imaginary modes came out at 0.3 to 4 times the measured value."}, "notes": ["The crystal is taken as perfectly ordered, and any mixing of its elements on one kind of site, as in a solid solution, would usually lower the conductivity, and greatly if their masses differ widely.", "An element's sites are numbered in the order in which the structure lists them.", "Wavevectors q are in the reciprocal axes of the conventional cell.", "The remaining notes are on the crystal's structure and ground state.", "The gap in r²SCAN is typically 20 to 30% too narrow, by our tests."], "caution": "Some of these results are doubtful; see the notes after them.", "structure": {"cell": {"a": 8.136, "b": 6.319, "c": 11.138}, "sites": [["Rb", "4c", 0.009, 0.25, 0.1979], ["Rb", "4c", 0.3462, 0.25, 0.9151], ["Mg", "4c", 0.2762, 0.25, 0.5794], ["H", "4c", 0.188, 0.25, 0.4259], ["H", "4c", 0.5013, 0.25, 0.5801], ["H", "8d", 0.1935, 0.0126, 0.6534]], "relaxed_in": "r²SCAN", "starting_structure": "a calculated one from the Materials Project"}, "values": {"conductivity_W_per_m_K": null}, "ground_state": {"method": "r²SCAN", "program": "dft", "energy_above_hull_meV_per_atom": 27, "magnetic_order": "none"}, "notes_on_the_results": {"notes": ["The conductivity isn't settled, since in displacements as large as thermal motion's at 600 K the cubic forces are 35.9% of the harmonic ones, and we trust force constants of the lattice at rest only up to 30%. The fitted force constants give no imaginary phonon.", "Its phonons' widths are on average 59.7% of their frequencies, counting none as over 100%, where we trust this perturbation theory only up to 8%. Without four-phonon scattering, whose calculated rates are unsure once they are so high, the mean width would be 25.7%. The solution itself came to 0.61 W/(m K), as a mean over directions. That and the figures below may be far off, and count as no values. In our tests, crystals that were too anharmonic mostly came out at 0.4 to 0.9 times their measured conductivities, but CuI at 4 times. The force constants were fitted to the forces in 50 randomly displaced supercells, with Born charges found by perturbation theory with r²SCAN.", "By direction, the solution came to 0.62 W/(m K) along a, 0.66 along b and 0.56 along c.", "The heat capacity is 1.72 MJ/(m³ K). In displacements as large as classical thermal motion's, the cubic forces are 36% of the harmonic ones. The strongest bonds set that figure, which says little of a loosely held atom. Over all the modes, most of which carry little heat, the phonons' widths are on average 59.7% of their frequencies, and would be 25.7% without four-phonon scattering. Four-phonon collisions make 62% of the scattering of those that carry the heat.", "Half of the heat is carried by phonons below 40 cm⁻¹, and nine tenths below 660, in a spectrum that reaches 1384 and whose widest gap runs from 774 to 1217. Half is carried by free paths of over 0.30 nm, in modes that hold 2.2% of the heat capacity. Half is carried by phonons that are faster than 1.7 km/s, and half by those that live longer than 0.34 ps. These medians follow whichever modes still carry the heat, so more scattering can raise them.", "By frequency, in steps of 100 cm⁻¹ from zero, the shares of the heat are 75, 5, 2, 1, 0, 2, 5 and 8%, with 1% above 800. By branch, counted from the lowest at each wavevector, the first 6 carry 6, 16, 7, 21, 2 and 1%, and the other 78 together 48%.", "These are the 8 modes with the largest shares of the heat on this mesh of 175 wavevectors, each with its number of equivalent wavevectors, its frequency, speed and lifetime, and their joint share: branch 4 at q = (1/5, 0, 0), ×2, 30 cm⁻¹, 3.5 km/s, 2.0 ps, 9.5%; branch 4 at q = (1/5, 0, 1/5), ×4, 35 cm⁻¹, 2.9 km/s, 1.8 ps, 9.1%; branch 2 at q = (0, 0, 1/5), ×2, 12 cm⁻¹, 1.9 km/s, 4.0 ps, 3.8%; branch 2 at q = (0, 1/7, 0), ×2, 15 cm⁻¹, 1.9 km/s, 2.2 ps, 2.8%; branch 2 at q = (1/5, 1/7, 1/5), ×8, 24 cm⁻¹, 1.8 km/s, 0.49 ps, 1.8%; branch 2 at q = (1/5, 1/7, 0), ×4, 23 cm⁻¹, 1.9 km/s, 0.77 ps, 1.7%; branch 3 at q = (0, 0, 2/5), ×2, 23 cm⁻¹, 1.6 km/s, 2.4 ps, 1.4%; branch 2 at q = (0, 1/7, 1/5), ×4, 19 cm⁻¹, 1.8 km/s, 0.70 ps, 1.3%. The modes nearest Γ also stand for the longer waves that the mesh misses, so their shares, and those of the lowest frequencies, depend on the mesh. The four-phonon rates are sampled at random, so the lifetime and share of a mode that is scattered mostly that way can be far off.", "It would be 21% higher without four-phonon scattering, the same with one isotope of each element, and the same by relaxation times, which treat every collision as resisting the flow. Tunnelling between modes gives 93% of it, or 0.57 W/(m K), which is left out of the shares of the heat above. In grains of 100 nm, whose walls scatter every phonon, it is 0.61 W/(m K), or 100% as much. That includes 0.57 W/(m K) of tunnelling, which was calculated again with the walls' scattering added to the modes' widths. Of the heat in those grains, tunnelling aside, half is carried below 43 cm⁻¹ and nine tenths below 664, and the lowest three branches carry 29%. With tunnelling, the conductivity within such a grain is 0.61 W/(m K) along a, 0.66 along b and 0.56 along c. Tunnelling isn't calculated again for the mean values without four-phonon scattering and with one isotope of each element, but is held at 0.57 W/(m K).", "By the fitted force constants, the lowest optical mode at Γ is 25 cm⁻¹, moving the atoms mostly along b, with 82% of its kinetic energy on Rb (48% on Rb1 and 33% on Rb2); and the lowest mode of the waves that double the cell, at q = (0, 0, 1/2), is 17 cm⁻¹, moving the atoms mostly along b, with 82% of its kinetic energy on Rb (44% on Rb2 and 38% on Rb1) and 14% on Mg. Under 40 cm⁻¹ the fit can be off by tens of cm⁻¹, and can hide a weak instability. A mode can be low because its atoms are heavy, so these shares needn't show which atom is held most loosely.", "At 600 K its phonons are strongly damped. Heat then also shifts their frequencies, which is left out, and can change the value by a third or more. The widths and the four-phonon share may be too high, and the conductivity too low, since the crystal has stiff bonds, with phonons up to 1384 cm⁻¹, and where such bonds swing, as in a molecular ion, this method can overstate four-phonon scattering. Hydrogen's zero-point motion is large, and its effect on the force constants is left out. In our test, r²SCAN gave LiH 1.5 times its measured conductivity, and NaH 3 times a pressed pellet's.", "In its harmonic spectrum, by frozen waves, a mode at Γ or on the zone's boundary is too soft, beside the calculation's noise, to be sure of its frequency or that it's real.", "The remaining notes are on the crystal's structure and ground state.", "The crystal lies 27 meV per atom above another structure of this formula, one built by analogy in space group I4/mmm."]}, "run_times": {"this_property": ["Drawing of randomly displaced supercells: 2 s on 4 vCPUs (AMD EPYC).", "r²SCAN single point, 54 runs: from 11 s (112 atoms, 3 k-points) to 34 s (140 atoms, 6 k-points) on 16 vCPUs (AMD EPYC), summing to 16 min.", "r²SCAN DFPT permittivity and Born charges with their ground state (28 atoms, 16 k-points, further k-points of its own for the field's response): 15 s on 16 vCPUs (AMD EPYC).", "phono3py and FourPhonon, phonon Boltzmann transport with three-phonon scattering and randomly sampled four-phonon processes, after a fit of force constants to given forces (28 atoms, 175 three-phonon q-points): 5.2 min on 16 vCPUs (AMD EPYC).", "Together these used 5.7 vCPU-hours."]}}